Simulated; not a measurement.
{"formula": "MgAgAu2", "space_group": "I-4m2", "property": "Bader charges", "method": {"name": "r²SCAN, with Bader's analysis of the density", "program": "our DFT code", "known_error": "In our tests on over 100 crystals, our DFT code's and VASP's mean charges of an element differed by 0.01 e in the median, and by about 0.3 e at most, in perchlorates, where our DFT code's match a calculation with all the electrons."}, "notes": ["A Bader charge is not an oxidation state: in a salt it's usually smaller, and in an alloy it also counts how the atoms share the space.", "Our own script averages the atoms' charges, and gives any maximum of the density on a bond between two like atoms of a non-metal or metalloid to those atoms.", "Electrons between the atoms, as in an electride, count as an atom's unless the density has a maximum there.", "The values leave out spin–orbit coupling."], "values": {"mean_charges_e": {"Mg": 1.63, "Ag": -0.12, "Au": -0.75}, "mean_basin_volumes_Å3": {"Mg": 5.8, "Ag": 18.2, "Au": 22.7}}, "structure": {"cell": {"a": 4.074, "c": 8.344}, "sites": [["Mg", "2a", 0, 0, 0], ["Ag", "2c", 0, 0.5, 0.25], ["Au", "2b", 0, 0, 0.5], ["Au", "2d", 0, 0.5, 0.75]], "relaxed_in": "r²SCAN", "starting_structure": "a calculated one from the Alexandria database"}, "ground_state": {"method": "r²SCAN", "program": "our DFT code", "energy_above_hull_meV_per_atom": 7, "magnetic_order": "none"}, "notes_on_the_results": {"notes": ["The remaining notes are on the crystal's structure and ground state.", "Another structure of this formula, one from Alexandria in space group Pmmn, lies 6 meV per atom below the crystal."]}, "run_times": {"this_property": ["Our DFT code, r²SCAN single point with Bader charges (4 atoms, 3,200 k-points): 34 s on 4 vCPUs (Intel Xeon)."]}}